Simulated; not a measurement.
{"formula": "InGaF4", "space_group": "Cmcm", "property": "orbital make-up of the electronic states", "method": {"name": "r²SCAN, with Löwdin's projections of the states", "program": "our DFT code", "known_error": "In our tests on 61 crystals, our DFT code and VASP agreed within 0.05 eV on a centre and 1 point on a share nine times in ten, but another choice of orbitals often changes a share by 10 to 60% of itself, and typically moves a centre by 0.1 eV, or by 0.3 for an early metal's d and 0.7 for a metal's p."}, "notes": ["Our DFT code projects the states on free atoms' orbitals, made orthogonal by Löwdin's method, and our own script averages over energy, so counts and shares are approximate.", "A shell's centre is the mean energy of the middle 80% of its filled states, over all its element's atoms, and its marks are the means around their 10% and 90% points. Its count includes its share of the bonds, so a formally empty shell has one too.", "What a shell has below the lowest energy that is counted, as in the 2s bands of N, O and F, is left out, so its count can be short.", "Energies are from the valence-band top, and states are counted down to −12 eV, or −17 for In 5s and Ga 4s. A shell may have gaps between its marks, so its centre is a mean and needn't be a level. Weight in a distant band can pull a mark far out, and the centre too.", "The shares of the highest filled and the lowest empty state are means over any states that are degenerate with them. Those within 0.3 eV can differ, since a flatter band nearby can outweigh that state.", "The rest of the states lies in shells that aren't named, such as most elements' outer s, or in no orbital, as between the atoms.", "These states are calculated without spin–orbit coupling, which would split In 5p.", "The remaining notes are on the crystal's structure and ground state.", "The gap of a halide in r²SCAN is typically 25 to 35% too narrow, by our tests."], "values": {"filled_shells": {"In 5s": {"electrons_per_atom": 1.8, "centre_eV": -1.42, "lower_mark_eV": -5.3, "upper_mark_eV": -0.1}, "In 5p": {"electrons_per_atom": 0.4, "centre_eV": -4.07, "lower_mark_eV": -5.7, "upper_mark_eV": -0.7}, "Ga 4s": {"electrons_per_atom": 0.4, "centre_eV": -8.2, "lower_mark_eV": -9.1, "upper_mark_eV": -5.8}, "Ga 4p": {"electrons_per_atom": 0.6, "centre_eV": -5.93, "lower_mark_eV": -7.5, "upper_mark_eV": -3.9}, "F 2p": {"electrons_per_atom": 5.6, "centre_eV": -4.53, "lower_mark_eV": -6.7, "upper_mark_eV": -3.5}}, "shares_within_0.3_eV_of_the_valence_band_top_percent": {"In 5s": 76, "F 2p": 21, "In 5p": 2, "Ga 4p": 1, "the rest": 1}, "shares_within_0.3_eV_of_the_conduction_band_bottom_percent": {"In 5p": 61, "Ga 4s": 16, "F 2p": 7, "Ga 4p": 1, "the rest": 14}, "shares_of_the_highest_filled_state_percent": {"In 5s": 79, "F 2p": 20}, "shares_of_the_lowest_empty_state_percent": {"In 5p": 63, "Ga 4s": 16, "F 2p": 6, "the rest": 15}}, "structure": {"cell": {"a": 3.829, "b": 13.172, "c": 7.503}, "sites": [["In", "4c", 0, 0.2729, 0.25], ["Ga", "4a", 0, 0, 0], ["F", "4b", 0, 0.5, 0], ["F", "4c", 0, 0.0336, 0.25], ["F", "8f", 0, 0.1372, 0.5527]], "relaxed_in": "r²SCAN", "starting_structure": "a calculated one, made by putting other elements into a structure from the Materials Project or the Crystallography Open Database and relaxing it with the learned potential PET-OMat"}, "ground_state": {"method": "r²SCAN", "program": "our DFT code", "energy_above_hull_meV_per_atom": 29, "magnetic_order": "none"}, "notes_on_the_results": {"notes": ["The remaining notes are on the crystal's structure and ground state.", "The crystal lies 29 meV per atom above another structure of this formula, one from OQMD in space group C2/c."]}, "run_times": {"this_property": ["Our DFT code, r²SCAN single point with density of states (12 atoms, 196 k-points, 1,800-point k-mesh for the density of states): 15 s on 16 vCPUs (AMD EPYC)."]}}